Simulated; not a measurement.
{"formula": "In2O3", "space_group": "Ia-3", "property": "Bader charges", "method": {"name": "r²SCAN, with Bader's analysis of the density", "program": "our DFT code", "known_error": "In our tests on over 100 crystals, our DFT code's and VASP's mean charges of an element differed by 0.01 e in the median, and by about 0.3 e at most, in perchlorates, where our DFT code's match a calculation with all the electrons."}, "notes": ["A Bader charge is not an oxidation state: in a salt it's usually smaller, and in an alloy it also counts how the atoms share the space.", "Our own script averages the atoms' charges, and gives any maximum of the density on a bond between two like atoms of a non-metal or metalloid to those atoms.", "The remaining notes are on the crystal's structure and ground state.", "The gap of an oxide of Zn, Cd, In or tetravalent Sn in r²SCAN is often half the real one."], "values": {"mean_charges_e": {"In": 1.95, "O": -1.3}, "mean_basin_volumes_Å3": {"In": 12.3, "O": 13.6}}, "structure": {"cell": {"a": 10.158}, "sites": [["In", "8a", 0, 0, 0], ["In", "24d", 0.2839, 0, 0.25], ["O", "48e", 0.0954, 0.1401, 0.6321]], "relaxed_in": "r²SCAN", "starting_structure": "a measured one from the Crystallography Open Database"}, "ground_state": {"method": "r²SCAN", "program": "our DFT code", "energy_above_hull_meV_per_atom": 0, "magnetic_order": "none"}, "run_times": {"this_property": ["Our DFT code, r²SCAN single point with Bader charges (40 atoms, 5×5×5 k-mesh): 12 s on 16 vCPUs (AMD EPYC)."]}}